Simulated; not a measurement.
{"formula": "Sc5ZrNi6", "space_group": "Cmmm", "property": "plasma frequency and Fermi velocity", "method": {"name": "r²SCAN", "program": "The DFT code and BoltzTraP2 26.3.1", "known_error": "In our tests on 28 metals, its plasma frequencies missed the measured ones by 13% in the median and were mostly too high, most of all in the magnets Fe and FeSn, at 1.7 and 2.6 times the measured."}, "notes": ["BoltzTraP2 interpolated the bands from 3381 irreducible k-points. The sums over the Fermi surface are at 300 K, without spin–orbit coupling. The plasma frequency is Drude's, unscreened. All electrons are taken to have one mean free path λ, which isn't calculated. Correlations that make electrons heavier are left out."], "values": {"plasma_frequency_eV": 5.43, "rms_fermi_velocity_1e5_m_per_s": 5.08, "resistivity_times_mean_free_path_1e-16_ohm_m2": 8.75, "lowest_plasma_frequency_eV": 5.26, "highest_plasma_frequency_eV": 5.6, "resistivity_times_mean_free_path_along_best_axis_1e-16_ohm_m2": 8.23, "resistivity_times_mean_free_path_along_worst_axis_1e-16_ohm_m2": 9.42}, "structure": {"cell": {"a": 4.464, "b": 13.403, "c": 6.319}, "sites": [["Sc", "2a", 0, 0, 0], ["Sc", "4i", 0, 0.3331, 0], ["Sc", "4j", 0, 0.3307, 0.5], ["Zr", "2d", 0, 0, 0.5], ["Ni", "4l", 0, 0.5, 0.2608], ["Ni", "8n", 0, 0.163, 0.2502]], "relaxed_in": "r²SCAN", "starting_structure": "a calculated one from the Alexandria database"}, "ground_state": {"method": "r²SCAN", "program": "dft", "energy_above_hull_meV_per_atom": 16, "magnetic_order": "none"}, "notes_on_the_results": {"notes": ["The plasma frequency is 5.60 eV along a, 5.41 along c and 5.26 along b, with a root mean square of 5.43. On their own k-mesh, these sums have 0.69 states per eV and atom at the Fermi level.", "The resistivity times λ is 8.23 × 10⁻¹⁶ Ω m² along a, 8.67 along c and 9.42 along b, with a harmonic mean of 8.75."]}, "run_times": {"this_property": ["r²SCAN single point with band energies, 13 runs (12 atoms, 216 k-points): from 11 s (bands at 83 k-points) to 36 s (bands at 845 k-points) on 16 vCPUs (AMD EPYC), summing to 5.2 min.", "BoltzTraP2, band interpolation and Boltzmann transport, 4 runs (12 atoms, 8 bands): from 6 s (83 irreducible k-points) to 12 s (1,222 irreducible k-points) on 4 vCPUs (AMD EPYC), summing to 34 s.", "BoltzTraP2, band interpolation and Boltzmann transport (12 atoms, 8 bands, 3,381 irreducible k-points): 42 s on 32 vCPUs (AMD EPYC).", "Together these used 1.8 vCPU-hours."]}}